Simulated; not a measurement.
{"formula": "MgP2O6", "space_group": "C2/c", "property": "band gap under pressure", "method": {"name": "r²SCAN, from cells of slightly less and more volume with the shape and atoms relaxed, at 0 K", "program": "dft", "known_error": "In our tests of r²SCAN on nine mostly stiff crystals without moments, the gap's dE/d ln V was on average 1.0 eV from the measured one and its dE/dP 7 meV per GPa, though a soft crystal's error per GPa can be many times that."}, "notes": ["The remaining notes are on the crystal's structure and ground state.", "A crystal with this formula and space group has been made, but this one began from another, predicted structure, and needn't have the same arrangement of atoms.", "The gap in r²SCAN is typically 20 to 30% too narrow, by our tests."], "values": {"gap_slope_with_pressure_meV_per_GPa": 70.2, "gap_slope_with_log_volume_eV": -6.01, "least_direct_gap_slope_with_log_volume_eV": -6.01, "hydrostatic_bulk_modulus_GPa": 85.6}, "structure": {"cell": {"a": 9.676, "b": 8.828, "c": 4.993, "beta": 107.94}, "sites": [["Mg", "4e", 0, 0.11, 0.25], ["P", "8f", 0.2122, 0.4101, 0.2403], ["O", "8f", 0.1256, 0.0713, 0.6591], ["O", "8f", 0.1483, 0.2564, 0.1985], ["O", "8f", 0.1464, 0.4978, 0.4548]], "relaxed_in": "r²SCAN", "starting_structure": "a calculated one from the Alexandria database"}, "ground_state": {"method": "r²SCAN", "program": "dft", "energy_above_hull_meV_per_atom": 0, "band_gap_eV": 6.7, "magnetic_order": "none"}, "notes_on_the_results": {"notes": ["With 2% less and more volume (steps of 0.02 in ln V), and the shape and atoms relaxed, the pressure changes by +1.80 and −1.62 GPa, which is a bulk modulus of 85.6 GPa. Each 1% of volume changes a by 0.32%, b by 0.42% and c by 0.22%, and the angles too.", "The r²SCAN gap changes by +121 meV when squeezed and by −120 meV when stretched, so dE/d ln V is −6.01 eV and dE/dP is 70.2 meV per GPa.", "The gap stays direct, so the least direct gap has nearly the same slope."]}, "run_times": {"this_property": ["r²SCAN relaxation in a fixed cell, 9 runs (18 atoms, 196 k-points): from 10 s (5 steps) to 23 s (4 steps) on 16 vCPUs, summing to 2.5 min.", "r²SCAN single point with band energies, 3 runs (18 atoms, 48 k-points): from 5 s to 7 s (both of those: bands at 58 k-points) on 16 vCPUs (Intel Xeon), summing to 18 s.", "Together these used 44 vCPU-minutes."]}}